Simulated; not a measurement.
{"formula": "BaCuO2Cl", "space_group": "Cmcm", "property": "electric field gradients and quadrupole couplings", "method": {"name": "r²SCAN", "program": "dft", "known_error": "In our tests on 74 crystals, 83 quadrupole couplings of various elements lay typically 10% from the measured ones, and within 25% four times in five, though small ones can be far off."}, "notes": ["The gradients are for atoms at rest. Vzz is the tensor's principal value of largest size. A coupling is the size of eQVzz/h, for the isotope's tabulated quadrupole moment Q (Stone, IAEA, INDC(NDS)-0833, 2021).", "The remaining notes are on the crystal's structure and ground state.", "In our tests on oxides and fluorides of Cu or Ag that is beyond divalent, the gap in r²SCAN was typically 45 to 65% narrower than HSE06's, which may itself be too wide."], "structure": {"cell": {"a": 5.696, "b": 13.512, "c": 5.343}, "sites": [["Ba", "4c", 0, 0.1297, 0.25], ["Cu", "4c", 0, 0.4949, 0.25], ["O", "8e", 0.2842, 0, 0], ["Cl", "4c", 0, 0.743, 0.25]], "relaxed_in": "r²SCAN", "starting_structure": "a guess, made by putting other elements into another crystal's structure, and relaxing or resizing it with learned potentials"}, "values": {"sites": {"Ba": {"Vzz_1e21_V_per_m2": -1.89, "asymmetry": 0.42, "isotope": "137Ba", "quadrupole_coupling_size_MHz": 10.8, "highest_NQR_line_MHz": 5.56}, "Cu": {"Vzz_1e21_V_per_m2": -13.0, "asymmetry": 0.13, "Vzz_axis": "along b", "isotope": "63Cu", "quadrupole_coupling_size_MHz": 69.3, "highest_NQR_line_MHz": 34.7}, "O": {"Vzz_1e21_V_per_m2": -11.3, "asymmetry": 0.07, "isotope": "17O", "quadrupole_coupling_size_MHz": 6.98, "highest_NQR_line_MHz": 2.09}, "Cl": {"Vzz_1e21_V_per_m2": 0.114, "asymmetry": 0.71, "isotope": "35Cl", "quadrupole_coupling_size_MHz": 0.226, "highest_NQR_line_MHz": 0.122}}}, "ground_state": {"method": "r²SCAN", "program": "dft", "energy_above_hull_meV_per_atom": 0, "magnetic_order": "none"}, "notes_on_the_results": {"notes": ["By Löwdin's projections, Cu's d orbitals hold 9.13 electrons, and dxy + dx²−y² − (dxz + dyz)/2 − dz² is −0.72, with z along the axis of Vzz. These counts move charge from anions to cations, so they compare only between sites with like neighbours, and to about 0.03 electron. A positive imbalance makes Vzz more positive, but uneven p orbitals, which aren't counted, often outweigh it."]}, "run_times": {"this_property": ["r²SCAN single point with electric field gradients (10 atoms, 200 k-points): 11 s on 4 vCPUs (Intel Xeon).", "r²SCAN single point (10 atoms, 200 k-points): 12 s on 4 vCPUs (Intel Xeon).", "Together these used 92 vCPU-seconds."]}}